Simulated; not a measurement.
{"material": "amorphous Zr₆₁Hf₃₉ oxide", "family": "amorphous high-κ oxides", "design": {"base": "Hf", "second": "Zr", "second_percent": 61, "third": null, "third_percent": 0, "fourth": null, "fourth_percent": 0, "nitrogen": 0}, "nominal_atomic_percent": {"Hf": 13.0, "O": 66.67, "Zr": 20.33}, "method": "One cell of this glass, which learned potentials quenched from the melt and DFT then relaxed. One cell's values scatter about the glass's. Springs kept the hot anions from pairing. So fast a quench leaves more disorder than a real glass has, and the composition may really crystallise or unmix. VASP then calculated the cells in r²SCAN+rVV10 at one k-point, without spin. A learned potential proposes how the ions follow a strain or a field, and directions in which it slides are pinned. That can leave one cell's modulus a fifth too high. The moduli are Voigt's averages, an upper bound. Neighbours are counted within 1.32 times the cation's usual distance to its three nearest anions, and their means are over the cations. The mean bond length averages each kind of bond's median. The formation energy is from the elements' crystals and molecules, with no correction. The electrons' responses are plain r²SCAN's. The spectrum is of independent electrons on a finer mesh, with the empty bands raised by HSE06's shift. Tauc's line is fitted where α is 30,000 to 200,000 per cm, and no gap is given where it ends well below the cells' lowest transitions. The index is at 633 nm, from ε∞ in a finite field, with that spectrum's dispersion.", "check_against_measurements": {"summary": "Against measurements on dense films and bulk glasses of oxides and oxynitrides, this method's mean error, and its root-mean-square error in a change, were: density 1% low and 5% (45 cases); Young's modulus 18% low and 21% (29 cases); index 1% high and 3% (34 cases); dielectric constant κ 3% low and 37% (76 cases); Tauc gap 13% low and 23% (31 cases, and 1 with no value). Over amorphous materials of all sorts, they were 1% high and 2% for 50 bond lengths, and 1% high and 13% for 53 coordination numbers. No formation energy or thermal conductivity was compared.", "properties": {"density": {"bar": "met", "least_change_taken_as_resolved": "12%"}, "Young's modulus": {"bar": "missed, with an error in a change of 21% (23% among films), against a bar of 11% and 64% for predicting no change", "least_change_taken_as_resolved": "26%"}, "refractive index": {"bar": "missed, with an error in a change of 4.1% among films, against a bar of 3.5% and 19% for predicting no change", "least_change_taken_as_resolved": "7%"}, "dielectric constant κ": {"bar": "missed, with an error in a change of 37% (45% among films), against a bar of 15% and 90% for predicting no change", "least_change_taken_as_resolved": "57%"}, "Tauc gap": {"bar": "missed, with an error in a change of 23%, against a bar of 9% and 39% for predicting no change", "least_change_taken_as_resolved": "26%"}, "mean bond length": {"bar": "missed, with an error in a change of 2.7% among films, against a bar of 2% and 22% for predicting no change", "least_change_taken_as_resolved": "4%"}, "mean coordination number": {"bar": "missed, with an error in a change of 13% (15% among films), against a bar of 10% and 69% for predicting no change", "least_change_taken_as_resolved": "17%"}}}, "known_limit": "In the comparison with measurements, five of nine films with much La or Zr had a calculated κ of 1.6 to 1.8 times the measured one, though two of LaLuO₃ had a third too little. So a rise in κ that comes from adding either may not be real.", "atoms_in_the_cell": {"Hf": 13, "O": 68, "Zr": 21}, "density_g_per_cm3": 7.022, "youngs_modulus_gpa": 145.127, "mean_coordination": 6.529, "mean_bond_length_angstrom": 2.129, "formation_energy_ev_per_atom": -3.679, "bulk_modulus_gpa": 133.319, "shear_modulus_gpa": 55.032, "failures": [], "structure_from_the_learned_potential": {"cubic_cell_side_angstrom": 10.787, "positions_angstrom": {"Hf": [[8.123, 9.446, 1.575], [3.335, 6.095, 2.094], [2.489, 3.128, 1.043], [5.586, 3.747, 2.532], [6.586, 7.328, 7.041], [7.905, 1.696, 9.675], [0.751, 9.904, 5.748], [5.355, 7.435, 10.396], [3.917, 5.459, 7.81], [5.074, 5.814, 4.769], [9.204, 4.717, 4.119], [8.5, 7.047, 9.935], [8.11, 2.161, 2.029]], "O": [[3.573, 10.562, 1.592], [5.244, 0.903, 7.194], [10.559, 5.211, 7.772], [8.261, 8.457, 6.513], [6.336, 7.439, 4.951], [10.742, 8.104, 5.347], [1.746, 4.904, 1.674], [8.337, 5.718, 5.661], [8.023, 6.153, 8.093], [5.383, 3.793, 4.552], [9.589, 3.425, 5.656], [9.404, 2.643, 8.335], [6.794, 8.266, 8.94], [6.31, 2.738, 0.844], [2.358, 4.894, 6.526], [3.867, 6.873, 6.131], [2.445, 8.721, 5.17], [5.803, 5.453, 6.77], [1.689, 7.331, 3.044], [6.333, 9.797, 2.473], [5.125, 9.6, 10.607], [1.413, 0.244, 9.846], [9.37, 8.567, 2.791], [7.502, 0.449, 0.663], [7.038, 3.396, 8.947], [0.165, 5.532, 5.155], [9.519, 8.724, 0.155], [4.261, 3.445, 8.107], [2.595, 5.374, 9.331], [1.434, 2.383, 7.794], [9.67, 0.523, 9.873], [10.384, 10.103, 7.468], [9.172, 0.512, 2.533], [1.599, 7.39, 7.23], [9.019, 2.745, 0.325], [0.046, 6.413, 0.087], [5.352, 5.753, 2.72], [5.795, 1.179, 9.814], [5.392, 5.535, 9.66], [6.343, 1.663, 3.076], [1.39, 9.178, 1.358], [1.439, 10.719, 3.925], [8.561, 5.298, 10.765], [9.971, 0.338, 5.177], [1.631, 8.435, 9.547], [9.95, 5.823, 2.551], [3.697, 10.285, 8.709], [4.167, 10.683, 4.203], [3.469, 2.242, 10.292], [2.298, 10.638, 6.794], [1.488, 1.84, 2.255], [9.994, 7.715, 8.605], [0.758, 3.383, 10.657], [4.284, 7.535, 8.577], [1.199, 2.478, 4.824], [4.191, 4.406, 0.989], [6.946, 10.761, 5.165], [3.629, 7.581, 0.674], [7.203, 2.714, 6.279], [5.351, 9.098, 6.74], [3.965, 2.374, 2.485], [7.623, 4.023, 2.943], [7.686, 0.208, 8.177], [3.691, 2.126, 5.727], [4.266, 8.042, 3.357], [3.175, 5.486, 4.048], [7.157, 7.753, 0.623], [9.902, 3.138, 2.777]], "Zr": [[2.713, 9.247, 3.043], [5.179, 3.501, 9.94], [2.889, 9.657, 10.626], [5.796, 1.809, 5.368], [5.79, 10.227, 8.652], [10.714, 1.397, 3.504], [1.039, 6.443, 9.039], [10.673, 9.598, 9.406], [8.185, 4.063, 7.343], [0.253, 1.952, 9.397], [3.307, 8.751, 7.167], [5.666, 9.266, 4.325], [1.898, 6.656, 5.177], [8.496, 10.446, 6.428], [2.885, 1.545, 3.998], [0.722, 3.742, 6.396], [3.393, 1.485, 7.756], [9.766, 6.892, 6.621], [0.018, 7.655, 1.828], [10.123, 4.541, 0.933], [5.452, 0.63, 1.227]]}}, "structure_relaxed_by_dft": {"cubic_cell_side_angstrom": 10.798, "positions_angstrom": {"Hf": [[8.076, 9.506, 1.56], [3.297, 6.075, 2.088], [2.541, 3.054, 1.158], [5.603, 3.784, 2.551], [6.58, 7.336, 7.038], [7.945, 1.696, 9.637], [0.722, 9.86, 5.716], [5.284, 7.485, 10.399], [3.89, 5.436, 7.823], [5.054, 5.871, 4.76], [9.221, 4.728, 4.108], [8.392, 7.103, 9.905], [8.122, 2.204, 1.985]], "O": [[3.568, 10.553, 1.642], [5.278, 0.92, 7.125], [10.527, 5.177, 7.787], [8.275, 8.451, 6.542], [6.341, 7.455, 4.974], [10.714, 8.071, 5.273], [1.733, 4.79, 1.809], [8.365, 5.711, 5.674], [8.001, 6.171, 8.084], [5.493, 3.887, 4.58], [9.603, 3.406, 5.629], [9.427, 2.61, 8.293], [6.734, 8.299, 8.919], [6.366, 2.801, 0.847], [2.364, 4.864, 6.547], [3.817, 6.871, 6.157], [2.414, 8.699, 5.181], [5.758, 5.473, 6.792], [1.678, 7.324, 3.02], [6.315, 9.798, 2.463], [5.076, 9.696, 10.556], [1.401, 0.293, 9.889], [9.29, 8.593, 2.779], [7.483, 0.508, 0.629], [7.1, 3.464, 8.98], [0.17, 5.493, 5.169], [9.482, 8.694, 0.142], [4.166, 3.388, 8.277], [2.593, 5.416, 9.352], [1.44, 2.39, 7.85], [9.672, 0.49, 9.873], [10.41, 10.056, 7.465], [9.142, 0.528, 2.518], [1.481, 7.369, 7.201], [9.123, 2.754, 0.277], [0.349, 6.432, 0.209], [5.32, 5.781, 2.706], [5.887, 1.24, 9.704], [5.436, 5.572, 9.728], [6.379, 1.742, 3.106], [1.362, 9.196, 1.309], [1.364, 10.642, 3.878], [8.816, 5.418, 10.754], [9.959, 0.309, 5.176], [1.673, 8.499, 9.456], [10.0, 5.84, 2.571], [3.669, 10.348, 8.641], [4.12, 10.632, 4.232], [3.837, 1.946, 10.794], [2.294, 10.684, 6.67], [1.491, 1.792, 2.316], [9.976, 7.693, 8.664], [0.91, 3.341, 10.683], [4.234, 7.507, 8.581], [1.189, 2.374, 4.905], [4.172, 4.403, 0.978], [6.944, 10.752, 5.171], [3.616, 7.61, 0.724], [7.248, 2.71, 6.306], [5.299, 9.091, 6.75], [3.93, 2.517, 2.703], [7.661, 4.072, 2.9], [7.712, 0.183, 8.171], [3.756, 2.189, 5.672], [4.255, 7.998, 3.421], [3.167, 5.491, 4.046], [7.084, 7.793, 0.592], [9.934, 3.144, 2.777]], "Zr": [[2.72, 9.214, 3.023], [5.263, 3.525, 9.974], [2.828, 9.776, 10.63], [5.866, 1.868, 5.3], [5.772, 10.271, 8.574], [10.682, 1.374, 3.531], [1.012, 6.45, 9.07], [10.665, 9.588, 9.417], [8.237, 4.089, 7.349], [0.224, 1.968, 9.436], [3.252, 8.726, 7.184], [5.67, 9.288, 4.297], [1.877, 6.638, 5.157], [8.496, 10.438, 6.417], [2.85, 1.463, 4.03], [0.704, 3.712, 6.414], [3.384, 1.461, 7.568], [9.795, 6.901, 6.628], [10.777, 7.695, 1.844], [10.303, 4.555, 0.976], [5.36, 0.716, 1.012]]}}, "run_times": ["melt and quench on the learned potential PET-MAD-S 1.6, 6 runs (99 to 102 atoms): 3,429 to 4,422 s each on 4 vCPUs (Intel Xeon).", "r²SCAN+rVV10 relaxation in VASP, 6 runs (99 to 102 atoms): 309 to 1,615 s each on 16 vCPUs (AMD EPYC, Intel Xeon).", "r²SCAN response to a field in VASP, 4 runs (99 to 102 atoms): 1,463 to 2,688 s each on 16 vCPUs (AMD EPYC).", "r²SCAN+rVV10 force constants in VASP, 4 runs (99 to 102 atoms): 543 to 850 s each on 16 vCPUs (AMD EPYC, Intel Xeon).", "r²SCAN+rVV10 elastic constants in VASP, 6 runs (99 to 102 atoms): 685 to 1,283 s each on 16 vCPUs (AMD EPYC, Intel Xeon).", "HSE06 levels in VASP, 4 runs (99 to 102 atoms): 175 to 285 s each on 16 vCPUs (AMD EPYC, Intel Xeon).", "r²SCAN optical spectrum in VASP, 4 runs (99 to 102 atoms): 553 to 1,111 s each on 16 vCPUs (AMD EPYC, Intel Xeon)."]}